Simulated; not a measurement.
{"formula": "BaV10O17", "space_group": "C2/c", "property": "a calculation that gave no result", "of": {"calculation": "the electrons' response", "settings": {"functional": "hse06"}}, "method": {"name": "the electrons' response in HSE06, for the crystal as relaxed in r²SCAN+U (U = 1 eV on V)", "program": "dft"}, "notes": ["The remaining notes are on the crystal's structure and ground state.", "In our tests on oxides, the gap in r²SCAN with a U missed measured ones by 0.5 eV on average, and was about as often too wide as too narrow.", "r²SCAN+U can choose the wrong magnetic order, or give one to a crystal that really has none."], "caution": "The crystal's structure or ground state is in some doubt; see the notes after the results.", "structure": {"cell": {"a": 18.831, "b": 5.963, "c": 14.054, "beta": 129.77}, "sites": [["Ba", "4e", 0, 0.1212, 0.25], ["V", "8f", 0.0889, 0.3694, 0.1026], ["V", "8f", 0.0919, 0.3692, 0.9148], ["V", "8f", 0.093, 0.1234, 0.5926], ["V", "8f", 0.2283, 0.3784, 0.8805], ["V", "8f", 0.233, 0.1256, 0.3922], ["O", "4e", 0, 0.6287, 0.25], ["O", "8f", 0.0347, 0.1346, 0.9619], ["O", "8f", 0.0404, 0.3886, 0.4633], ["O", "8f", 0.1289, 0.1176, 0.2121], ["O", "8f", 0.1427, 0.3709, 0.7192], ["O", "8f", 0.1741, 0.137, 0.9194], ["O", "8f", 0.1739, 0.3904, 0.4184], ["O", "8f", 0.1943, 0.3674, 0.1025], ["O", "8f", 0.2019, 0.1283, 0.6076]], "relaxed_in": "r²SCAN+U (U = 1 eV on V)", "starting_structure": "a calculated one from the Materials Project"}, "ground_state": {"method": "r²SCAN+U", "program": "dft", "energy_above_hull_meV_per_atom": 0, "magnetic_order": "ferrimagnetic", "kind_of_order_is_decided_in_this_method": false}, "notes_on_the_results": {"notes": ["It was stopped before it finished.", "The remaining notes are on the crystal's structure and ground state.", "The magnetic order is undecided, since the lowest states are too close to rank with confidence."]}, "run_times": {"this_calculation": ["HSE06 single point, unfinished (56 atoms, 24 k-points, spin-polarised): 5.0 h on 16 vCPUs (Intel Xeon)."]}}